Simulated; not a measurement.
{"formula": "Y2CoAlO6", "space_group": "P2_1/c", "property": "effective masses", "method": {"name": "r²SCAN+U without spin–orbit coupling or phonons, as the bare bands' conductivity masses, averaged over each edge's carriers at 300 K", "program": "The DFT code and BoltzTraP2 26.3.1"}, "notes": ["A carrier's mass is the harmonic mean over directions.", "The distance to the next band is the least at one k-point, among the states within 0.1 eV of the edge.", "Coordinates of k are in the reciprocal axes of the conventional cell.", "The remaining notes are on the crystal's structure and ground state.", "In a compound of low-spin Fe, Co or Ni without moments, the gap in r²SCAN+U can be too wide as well as too narrow."], "caution": "Some of these results are doubtful; see the notes after them.", "values": {"electron_mass_mₑ": 3.7, "electron_masses_by_direction_mₑ": {"along b": 2.8, "at 13° from the normal to the bc plane": 4.3, "at 13° from c": 4.5}, "electron_density_of_states_mass_mₑ": 5.9, "effective_density_of_conduction_states_at_300_K_per_cm3": 3.6e+20, "conduction_bottom_at": "zone-boundary point k = (0.5, 0.5, −0.5)", "distance_to_the_next_conduction_band_eV": 0.0, "hole_mass_mₑ": 3.7, "hole_masses_by_direction_mₑ": {"at 5° from the normal to the bc plane": 3.2, "along b": 3.6, "at 5° from c": 4.5}, "hole_density_of_states_mass_mₑ": 6.2, "effective_density_of_valence_states_at_300_K_per_cm3": 3.9e+20, "valence_top_at": "zone-boundary point k = (0.5, 0.5, −0.5)", "distance_to_the_next_valence_band_eV": 0.0}, "structure": {"cell": {"a": 5.173, "b": 5.351, "c": 8.988, "beta": 124.89}, "sites": [["Y", "4e", 0.236, 0.059, 0.7498], ["Co", "2a", 0, 0, 0], ["Al", "2d", 0.5, 0, 0.5], ["O", "4e", 0.1582, 0.2026, 0.4543], ["O", "4e", 0.253, 0.7064, 0.4536], ["O", "4e", 0.3404, 0.0229, 0.2521]], "relaxed_in": "r²SCAN+U (U = 2.3 eV on Co)", "starting_structure": "a calculated one from the Alexandria database"}, "ground_state": {"method": "r²SCAN+U", "program": "dft", "energy_above_hull_meV_per_atom": 8, "magnetic_order": "none"}, "notes_on_the_results": {"notes": ["Two bands meet at the conduction bottom, to within 5 meV.", "Two bands meet at the valence top, to within 5 meV."], "on_the_method": {"known_error": "We have no test on bands as narrow as its electrons' and holes', whose masses depend strongly on the functional and the U, and whose real carriers often hop as small polarons."}}, "run_times": {"this_property": ["r²SCAN+U single point with band energies, 5 runs (20 atoms, 200 k-points): from 14 s (bands at 157 k-points) to 26 s (bands at 320 k-points) on 16 vCPUs (AMD EPYC), summing to 93 s.", "BoltzTraP2, band interpolation and Boltzmann transport (20 atoms, 10 bands, 484 irreducible k-points): 11 s on 4 vCPUs (AMD EPYC).", "Together these used 26 vCPU-minutes."]}}